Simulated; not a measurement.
{"material": "amorphous C₆₇H₃₃ at 2.654 g/cm³", "family": "covalent amorphous films", "design": {"base": "C", "second": "H", "second_percent": 33, "third": null, "third_percent": 0, "fourth": null, "fourth_percent": 0, "packing": 98}, "nominal_atomic_percent": {"C": 67.0, "H": 33.0}, "method": "One cell of this glass, which learned potentials quenched from the melt and DFT then relaxed. One cell's values scatter about the glass's. Springs hindered gas molecules from forming while it was hot, and where there is Si they also hinder any O from bonding to C or H. The density is an input. So fast a quench leaves far more dangling bonds than a real film has, and the composition may really crystallise or unmix. VASP then calculated the cells in r²SCAN+rVV10 at one k-point, without spin. A cell counts as relaxed if no force is over 0.15 eV/Å. A learned potential proposes how the ions follow a strain or a field, and directions in which it slides are pinned. That can leave one cell's modulus a fifth too high. The moduli are Voigt's averages, an upper bound. Neighbours are counted within 0.4 Å of the sum of their covalent radii but not across four-membered rings, and their means are over the atoms other than hydrogen. The mean bond length averages each kind of bond's median, and leaves out bonds to hydrogen. The formation energy is from the elements' crystals and molecules, whose runs had their own cutoff and k-meshes, with no correction. The electrons' responses are plain r²SCAN's. The spectrum is of independent electrons on a finer mesh, with the empty bands raised by HSE06's shift. The index is at 633 nm, from ε∞ in a finite field, with that spectrum's dispersion. A defect's absorption can pull a cell's index below √ε∞.", "check_against_measurements": {"summary": "Against measurements on deposited films, at their measured densities, this method's mean error, and its root-mean-square error in a change, were: Young's modulus 15% high and 31% (9 cases, and 4 with no value); index 31% high and 76% (10 cases, and 7 with no value); dielectric constant κ 4% low and 23% (13 cases, and 1 with no value). Over amorphous materials of all sorts, they were 1% high and 2% for 50 bond lengths, and 1% high and 13% for 53 coordination numbers. The index did no better than predicting no change. No formation energy or thermal conductivity was compared.", "properties": {"Young's modulus": {"bar": "missed, with an error in a change of 31%, against a bar of 22% and 143% for predicting no change", "least_change_taken_as_resolved": "37%"}, "dielectric constant κ": {"bar": "missed, with an error in a change of 23%, against a bar of 15% and 40% for predicting no change", "least_change_taken_as_resolved": "27%"}, "mean bond length": {"bar": "missed, with an error in a change of 2.7% among films, against a bar of 2% and 22% for predicting no change", "least_change_taken_as_resolved": "4%"}, "mean coordination number": {"bar": "missed, with an error in a change of 13% (15% among films), against a bar of 10% and 69% for predicting no change", "least_change_taken_as_resolved": "17%"}}, "failed": {"refractive index": "an error in a change of 76%, against a bar of 3.5% and 18% for predicting no change"}}, "atoms_in_the_cell": {"C": 88, "H": 44}, "density_g_per_cm3": 2.654, "youngs_modulus_gpa": 498.261, "mean_coordination": 3.818, "mean_bond_length_angstrom": 1.516, "formation_energy_ev_per_atom": 0.327, "pressure_gpa": 20.013, "bulk_modulus_gpa": 291.491, "shear_modulus_gpa": 205.027, "hse06_gap_between_levels_at_gamma_ev": 0.958, "failures": ["It gave no response to a field. Its ε∞ was very uneven or far too large, as a level in the gap can make it, and is left out."], "structure_from_the_learned_potential": {"cubic_cell_side_angstrom": 8.833, "positions_angstrom": {"C": [[3.173, 7.805, 2.621], [3.19, 2.984, 0.881], [3.846, 2.396, 2.069], [3.94, 8.046, 7.511], [2.405, 4.333, 1.182], [0.375, 8.752, 8.827], [8.83, 4.7, 4.052], [5.302, 3.958, 5.156], [3.422, 4.445, 3.328], [2.656, 3.132, 6.796], [0.341, 2.302, 4.513], [3.294, 5.282, 2.075], [2.872, 7.012, 5.301], [4.737, 8.57, 6.214], [6.192, 2.234, 3.102], [8.135, 6.336, 5.74], [5.252, 2.179, 2.022], [5.196, 1.213, 6.158], [1.114, 5.901, 8.334], [6.93, 5.147, 0.88], [4.693, 5.734, 1.499], [0.347, 7.508, 5.673], [1.194, 3.414, 6.749], [7.571, 2.364, 6.661], [6.251, 2.857, 4.534], [8.752, 5.025, 5.461], [0.332, 3.472, 3.648], [8.418, 5.79, 3.173], [0.892, 4.48, 1.534], [7.932, 6.257, 0.83], [5.747, 1.789, 0.747], [0.256, 1.142, 8.056], [6.758, 6.175, 4.923], [4.341, 4.908, 4.368], [8.289, 8.721, 1.049], [1.783, 7.168, 6.352], [0.28, 2.366, 6.045], [4.144, 8.83, 0.003], [1.282, 6.806, 1.723], [8.548, 6.395, 8.3], [3.742, 8.254, 5.047], [6.064, 5.206, 2.136], [4.734, 5.912, 6.401], [2.573, 0.286, 2.091], [2.985, 1.605, 4.29], [3.834, 5.877, 5.432], [5.969, 5.147, 5.932], [4.954, 1.18, 8.636], [2.417, 6.486, 2.572], [8.18, 1.231, 3.939], [1.733, 5.839, 7.016], [0.555, 2.002, 1.528], [0.726, 1.019, 6.596], [7.361, 1.573, 2.83], [6.822, 7.547, 2.788], [5.552, 8.405, 3.083], [0.245, 3.324, 2.162], [7.642, 1.503, 7.909], [4.605, 1.839, 7.389], [0.751, 1.013, 3.757], [4.277, 7.862, 3.657], [2.749, 0.412, 0.574], [1.219, 4.77, 6.104], [0.208, 5.804, 1.825], [7.983, 1.285, 1.498], [2.275, 0.744, 6.568], [7.619, 6.24, 7.164], [4.715, 5.57, 8.779], [1.021, 2.148, 0.048], [1.786, 8.269, 8.667], [6.9, 6.093, 3.276], [1.335, 4.574, 0.143], [1.855, 6.898, 0.353], [7.538, 0.562, 5.156], [2.497, 1.849, 0.029], [4.694, 6.686, 7.685], [7.165, 2.001, 0.411], [2.899, 0.624, 5.182], [2.385, 8.226, 7.263], [3.018, 1.846, 7.395], [6.709, 5.112, 7.211], [7.344, 7.598, 1.32], [6.609, 1.725, 5.671], [0.764, 3.471, 8.2], [6.055, 4.844, 8.512], [8.662, 0.01, 5.982], [1.469, 1.238, 2.488], [2.979, 1.524, 2.838]], "H": [[8.007, 3.458, 2.049], [4.701, 3.472, 5.895], [3.847, 3.458, 2.937], [5.625, 7.965, 6.162], [2.758, 5.588, 7.226], [1.976, 6.098, 3.47], [8.061, 4.332, 5.922], [8.81, 6.688, 3.64], [5.808, 3.787, 8.612], [3.101, 3.257, 5.832], [5.324, 0.109, 2.176], [2.888, 6.592, 0.359], [5.937, 4.2, 2.501], [1.948, 4.705, 5.305], [6.193, 7.081, 5.039], [1.154, 0.227, 4.344], [6.937, 8.569, 4.837], [7.628, 8.032, 3.326], [4.811, 6.784, 1.675], [4.496, 6.825, 3.794], [3.756, 7.65, 1.739], [7.118, 0.562, 7.701], [7.174, 3.411, 4.42], [7.387, 3.045, 0.496], [3.905, 4.91, 8.518], [2.323, 6.935, 4.408], [4.915, 2.875, 7.448], [5.83, 0.367, 3.737], [4.658, 8.179, 0.689], [7.258, 3.384, 6.93], [5.673, 7.136, 7.846], [7.592, 4.31, 0.957], [0.623, 7.534, 4.608], [0.88, 7.759, 2.055], [4.006, 3.348, 0.275], [2.43, 4.156, 3.645], [6.491, 7.809, 0.657], [7.039, 7.199, 7.222], [4.639, 1.627, 5.338], [3.108, 3.921, 7.387], [8.537, 3.705, 8.209], [8.736, 7.51, 8.218], [5.051, 5.492, 3.81], [2.601, 2.562, 4.567]]}}, "structure_relaxed_by_dft": {"cubic_cell_side_angstrom": 8.833, "positions_angstrom": {"C": [[3.166, 7.797, 2.615], [3.176, 2.954, 0.849], [3.851, 2.299, 1.983], [3.94, 8.065, 7.518], [2.406, 4.312, 1.211], [0.365, 8.773, 8.832], [0.019, 4.691, 4.052], [5.319, 3.967, 5.182], [3.447, 4.412, 3.352], [2.672, 3.117, 6.785], [0.325, 2.282, 4.503], [3.303, 5.266, 2.092], [2.87, 7.005, 5.313], [4.721, 8.58, 6.212], [6.184, 2.229, 3.12], [8.147, 6.326, 5.738], [5.252, 2.175, 2.019], [5.197, 1.215, 6.146], [1.124, 5.885, 8.338], [6.929, 5.147, 0.892], [4.696, 5.729, 1.519], [0.348, 7.498, 5.67], [1.211, 3.409, 6.738], [7.567, 2.376, 6.652], [6.268, 2.857, 4.545], [8.762, 5.01, 5.464], [0.328, 3.464, 3.639], [8.44, 5.787, 3.18], [0.898, 4.47, 1.532], [7.941, 6.246, 0.846], [5.748, 1.859, 0.737], [0.247, 1.154, 8.062], [6.772, 6.178, 4.927], [4.355, 4.914, 4.401], [8.263, 8.727, 1.025], [1.782, 7.159, 6.354], [0.284, 2.36, 6.038], [4.11, 0.03, 0.031], [1.286, 6.803, 1.728], [8.554, 6.382, 8.31], [3.713, 8.252, 5.035], [6.069, 5.198, 2.154], [4.753, 5.935, 6.421], [2.553, 0.276, 2.081], [2.981, 1.62, 4.283], [3.851, 5.885, 5.454], [5.978, 5.164, 5.945], [4.951, 1.203, 8.66], [2.419, 6.475, 2.574], [8.167, 1.227, 3.93], [1.744, 5.832, 7.022], [0.514, 2.009, 1.519], [0.718, 1.024, 6.611], [7.335, 1.554, 2.823], [6.836, 7.523, 2.804], [5.564, 8.383, 3.084], [0.217, 3.326, 2.156], [7.625, 1.527, 7.905], [4.624, 1.83, 7.381], [0.735, 1.002, 3.743], [4.266, 7.857, 3.65], [2.713, 0.408, 0.565], [1.237, 4.768, 6.104], [0.22, 5.793, 1.829], [7.926, 1.286, 1.464], [2.263, 0.737, 6.567], [7.623, 6.279, 7.161], [4.715, 5.593, 8.79], [0.993, 2.161, 0.039], [1.764, 8.255, 8.657], [6.919, 6.075, 3.285], [1.345, 4.568, 0.143], [1.854, 6.89, 0.349], [7.523, 0.56, 5.151], [2.465, 1.842, 0.013], [4.715, 6.726, 7.708], [7.154, 2.062, 0.38], [2.882, 0.626, 5.168], [2.382, 8.222, 7.264], [3.016, 1.835, 7.395], [6.708, 5.19, 7.229], [7.363, 7.577, 1.343], [6.612, 1.719, 5.675], [0.766, 3.479, 8.185], [6.056, 4.866, 8.521], [8.619, 8.819, 6.016], [1.449, 1.238, 2.475], [2.946, 1.538, 2.823]], "H": [[7.984, 3.458, 2.055], [4.715, 3.475, 5.916], [3.908, 3.477, 3.055], [5.603, 7.966, 6.13], [2.772, 5.585, 7.228], [1.972, 6.077, 3.47], [8.072, 4.309, 5.894], [0.0, 6.687, 3.634], [5.815, 3.803, 8.582], [3.112, 3.224, 5.815], [5.358, 0.092, 2.173], [2.888, 6.587, 0.348], [5.943, 4.189, 2.521], [1.975, 4.719, 5.307], [6.202, 7.086, 5.03], [1.152, 0.213, 4.314], [6.922, 8.563, 4.841], [7.625, 8.02, 3.359], [4.825, 6.778, 1.713], [4.476, 6.819, 3.784], [3.739, 7.635, 1.728], [7.087, 0.589, 7.724], [7.199, 3.394, 4.437], [7.448, 3.081, 0.457], [3.894, 4.943, 8.519], [2.324, 6.902, 4.42], [4.919, 2.874, 7.435], [5.85, 0.321, 3.764], [4.636, 8.202, 0.704], [7.248, 3.388, 6.905], [5.693, 7.176, 7.863], [7.57, 4.303, 0.958], [0.626, 7.556, 4.609], [0.876, 7.748, 2.065], [3.964, 3.351, 0.225], [2.444, 4.161, 3.68], [6.486, 7.787, 0.704], [7.156, 7.336, 7.158], [4.629, 1.625, 5.323], [3.129, 3.906, 7.373], [8.542, 3.736, 8.165], [8.734, 7.466, 8.185], [5.075, 5.477, 3.839], [2.545, 2.564, 4.542]]}}, "run_times": ["melt and quenches on learned NEPs in LAMMPS, and an anneal on PET-MAD-S 1.6, 6 runs (128 to 132 atoms): 4,743 to 6,124 s each on 4 vCPUs (Intel Xeon).", "r²SCAN+rVV10 relaxation in VASP, 6 runs (128 to 132 atoms): 309 to 1,400 s each on 16 vCPUs (AMD EPYC, Intel Xeon).", "r²SCAN response to a field in VASP, with no result, 2 runs: 52 to 75 s each on 16 vCPUs (AMD EPYC, Intel Xeon).", "r²SCAN+rVV10 elastic constants in VASP, 6 runs (128 to 132 atoms): 468 to 2,536 s each on 16 vCPUs (AMD EPYC, Intel Xeon).", "HSE06 levels in VASP, 4 runs (128 to 132 atoms): 53 to 348 s each on 16 vCPUs (AMD EPYC, Intel Xeon).", "r²SCAN optical spectrum in VASP, 4 runs (128 to 132 atoms): 260 to 953 s each on 16 vCPUs (AMD EPYC, Intel Xeon).", "r²SCAN response to a field in VASP, 2 runs (128 to 132 atoms): 627 to 1,078 s each on 16 vCPUs (AMD EPYC, Intel Xeon).", "r²SCAN+rVV10 force constants in VASP, 2 runs (128 to 132 atoms): 474 to 501 s each on 16 vCPUs (AMD EPYC, Intel Xeon)."]}